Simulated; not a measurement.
{"formula": "AgInHfS4", "space_group": "Imma", "property": "Bader charges", "method": {"name": "r²SCAN, with Bader's analysis of the density", "program": "our DFT code", "known_error": "In our tests on over 100 crystals, our DFT code's and VASP's mean charges of an element differed by 0.01 e in the median, and by about 0.3 e at most, in perchlorates, where our DFT code's match a calculation with all the electrons."}, "notes": ["Sites are numbered by element in the order of the structure's list, and are given only where an element's atoms differ by 0.05 e or more.", "A Bader charge is not an oxidation state: in a salt it's usually smaller, and in an alloy it also counts how the atoms share the space.", "Our own script averages the atoms' charges, and gives any maximum of the density on a bond between two like atoms of a non-metal or metalloid to those atoms.", "The values leave out spin–orbit coupling.", "The remaining notes are on the crystal's structure and ground state.", "r²SCAN puts Cu's and Ag's filled d levels too high, so such a compound's gap is typically 0.6 to 1.1 eV too narrow, and can close."], "values": {"mean_charges_e": {"Ag": 0.49, "In": 1.46, "Hf": 2.29, "S": -1.06}, "charges_of_unlike_sites_e": {"S1": -1.11, "S2": -1.0}, "mean_basin_volumes_Å3": {"Ag": 22.4, "In": 15.3, "Hf": 12.4, "S": 26.8}}, "structure": {"cell": {"a": 7.488, "b": 7.605, "c": 11.055}, "sites": [["Ag", "4e", 0, 0.25, 0.6219], ["In", "4a", 0, 0, 0], ["Hf", "4c", 0.25, 0.25, 0.25], ["S", "8h", 0, 0.0212, 0.2471], ["S", "8i", 0.2347, 0.25, 0.0169]], "relaxed_in": "r²SCAN", "starting_structure": "a calculated one from the Alexandria database"}, "ground_state": {"method": "r²SCAN", "program": "our DFT code", "energy_above_hull_meV_per_atom": 17, "magnetic_order": "none"}, "run_times": {"this_property": ["Our DFT code, r²SCAN single point with Bader charges (14 atoms, 5×5×5 k-mesh): 32 s on 4 vCPUs (AMD EPYC)."]}}